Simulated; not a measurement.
{"material": "amorphous P₀.₈Ta₀.₂O₂.₅ on 4H-SiC", "family": "amorphous insulators on GaN and silicon carbide", "design": {"channel": "4H-SiC", "host": "P", "guest": "Ta", "share": 0.2, "nitrogen": 0}, "what": "one cell of amorphous P₀.₈Ta₀.₂O₂.₅", "formula": "Ta6O75P24", "method": "Quenched from the melt with the learned potential PET-MAD, which also gave the vibrations, and relaxed with its cell in r²SCAN (our DFT code). The gap with vibrations is from one snapshot, so its difference from the gap at rest is noisy. A gap is at Γ. It passes over one filled level for every 20 anions, and up to as many empty ones that are spread over fewer than ten atoms. The optical permittivity is from r²SCAN in VASP.", "check_against_measurements": {"summary": "Barriers for holes were compared with 18 photoemission values from three groups, mostly of simple oxides on GaN. A change of insulator within one group's values was 0.63 eV off, against 1.03 eV for predicting no change, but among the metal oxides alone it was hardly better than predicting no change. Barriers for electrons failed the same check (1.6 eV off, no better than no change), and oxynitrides, the interface's own dipole and the other properties are unchecked.", "properties": {"barrier for holes": {"bar": "missed, with an error in a change of 0.63 eV, where 0.5 was allowed and predicting no change gives 1.03", "least_change_taken_as_resolved": "0.65 eV"}}, "failed": {"barrier for electrons": "an error in a change of 1.63 eV, against a bar of 0.50 and 1.60 for predicting no change"}}, "known_limit": "Against 12 measured cases on GaN and SiC, ten of this method's conduction edges were within about 0.8 eV, as often high as low. MgO's was about 3 eV too low, and that of an oxide of Al and Ti 1.5 eV too high. So a change in the barrier for electrons between insulators was no better than predicting none.", "caveats": ["By our own rule, a cell is partly crystallised if its cations' strongest Bragg peak is over half a perfect crystal's. Glassy ones have 0.15 to 0.4 of it, and some lie between.", "The hybrid's gaps of these glasses can miss those of real films by about 2 eV either way. Silica's is 9.9 eV against a measured 8.9 (Afanas'ev and Stesmans, 2000), and MgO's barriers on GaN are 2.3 eV for holes and 0.1 for electrons, against a measured 1.2 and 2.8 (Supardan and colleagues, 2019)."], "quench_ps": 14.1, "partly_crystallised": false, "density_g_cm3": 2.936, "optical_permittivity_zz": 2.266, "gap_ev": {"r2scan": 4.209, "hse06": 5.396, "dielectric_dependent_pbe0": 8.081, "dielectric_dependent_pbe0_with_vibrations": 7.982}, "cations": {"P": {"anions_around": 4.042, "median_bond_angstrom": 1.563}, "Ta": {"anions_around": 5.833, "median_bond_angstrom": 1.981}}, "largest_force_left_ev_angstrom": 0.066, "structure_from_learned_potential": {"lattice_angstrom": [[12.115, 0.0, 0.0], [0.0, 12.115, 0.0], [0.0, 0.0, 12.115]], "sites_fractional": [["O", 0.0168, 0.2107, 0.3455], ["O", 0.9417, 0.6279, 0.4395], ["O", 0.426, 0.9237, 0.4187], ["O", 0.1121, 0.3545, 0.7256], ["O", 0.8227, 0.7039, 0.829], ["O", 0.8824, 0.1003, 0.9044], ["O", 0.0905, 0.6188, 0.7085], ["O", 0.6654, 0.667, 0.3135], ["P", 0.2918, 0.9026, 0.1042], ["O", 0.4347, 0.1282, 0.282], ["P", 0.7065, 0.5364, 0.5883], ["O", 0.113, 0.8963, 0.6474], ["O", 0.0967, 0.7708, 0.4284], ["Ta", 0.6418, 0.5514, 0.2046], ["O", 0.7117, 0.4383, 0.2856], ["O", 0.6064, 0.8308, 0.417], ["P", 0.81, 0.0077, 0.5878], ["O", 0.6808, 0.3541, 0.8876], ["O", 0.6625, 0.2334, 0.279], ["O", 0.3511, 0.6478, 0.1995], ["P", 0.5398, 0.5553, 0.7623], ["P", 0.1924, 0.615, 0.6233], ["P", 0.0937, 0.613, 0.8401], ["O", 0.5077, 0.4342, 0.7132], ["O", 0.1255, 0.5806, 0.5157], ["O", 0.4326, 0.3576, 0.9658], ["P", 0.4413, 0.7285, 0.1665], ["O", 0.0801, 0.0861, 0.5433], ["O", 0.4748, 0.2473, 0.7857], ["O", 0.9956, 0.542, 0.1469], ["P", 0.0732, 0.4779, 0.2296], ["O", 0.3942, 0.8173, 0.0836], ["O", 0.9547, 0.2857, 0.5738], ["O", 0.7961, 0.5953, 0.157], ["O", 0.6415, 0.4727, 0.0617], ["O", 0.8637, 0.0243, 0.7082], ["P", 0.8671, 0.7127, 0.5085], ["O", 0.4121, 0.2946, 0.5966], ["O", 0.9134, 0.6774, 0.0174], ["P", 0.347, 0.2048, 0.2377], ["O", 0.7748, 0.3196, 0.4379], ["O", 0.3603, 0.3271, 0.2581], ["O", 0.8579, 0.3091, 0.2481], ["O", 0.5901, 0.5425, 0.8811], ["P", 0.7003, 0.788, 0.3356], ["P", 0.2047, 0.4244, 0.761], ["P", 0.5119, 0.3112, 0.6776], ["O", 0.0456, 0.3499, 0.1755], ["O", 0.1597, 0.1295, 0.0144], ["O", 0.9404, 0.7828, 0.5754], ["Ta", 0.8001, 0.2788, 0.5921], ["O", 0.1856, 0.8586, 0.0735], ["P", 0.9828, 0.3055, 0.2813], ["Ta", 0.0866, 0.2107, 0.6201], ["O", 0.6443, 0.5865, 0.6935], ["O", 0.4758, 0.803, 0.2655], ["O", 0.7944, 0.523, 0.9369], ["O", 0.017, 0.1548, 0.7501], ["O", 0.3041, 0.3563, 0.8028], ["O", 0.7786, 0.1284, 0.5502], ["O", 0.1012, 0.599, 0.3109], ["O", 0.7768, 0.4404, 0.6319], ["P", 0.8677, 0.6261, 0.907], ["P", 0.8955, 0.124, 0.7884], ["O", 0.3412, 0.1964, 0.1065], ["O", 0.8007, 0.7774, 0.4223], ["O", 0.3374, 0.1741, 0.908], ["O", 0.1904, 0.9624, 0.4228], ["O", 0.8261, 0.2235, 0.7392], ["O", 0.2548, 0.1706, 0.6756], ["P", 0.4785, 0.8093, 0.3989], ["O", 0.3192, 0.5079, 0.4035], ["O", 0.1303, 0.7073, 0.9019], ["O", 0.9086, 0.9785, 0.5113], ["O", 0.6178, 0.2741, 0.6319], ["O", 0.2137, 0.2857, 0.522], ["O", 0.7269, 0.8586, 0.2435], ["O", 0.4439, 0.6255, 0.7596], ["Ta", 0.0596, 0.918, 0.519], ["O", 0.7194, 0.9294, 0.5903], ["O", 0.351, 0.1273, 0.4925], ["P", 0.2785, 0.1236, 0.0183], ["O", 0.9438, 0.735, 0.2194], ["Ta", 0.3135, 0.0242, 0.3648], ["O", 0.9768, 0.5609, 0.864], ["O", 0.5045, 0.5004, 0.2525], ["O", 0.2404, 0.1552, 0.2865], ["O", 0.5433, 0.6735, 0.1213], ["O", 0.7925, 0.6371, 0.578], ["P", 0.3066, 0.2147, 0.5699], ["P", 0.0697, 0.6514, 0.4188], ["Ta", 0.3466, 0.4906, 0.2663], ["P", 0.6767, 0.4608, 0.9414], ["O", 0.2648, 0.7083, 0.6172], ["P", 0.3903, 0.288, 0.8785], ["O", 0.6342, 0.5171, 0.495], ["O", 0.1728, 0.5046, 0.8569], ["O", 0.4327, 0.7129, 0.4523], ["O", 0.3082, 0.9444, 0.2233], ["O", 0.249, 0.4993, 0.6639], ["P", 0.9097, 0.647, 0.146], ["O", 0.3351, 0.0058, 0.0276], ["P", 0.7413, 0.3159, 0.3142], ["O", 0.0119, 0.4278, 0.3376], ["O", 0.1951, 0.4759, 0.197]]}, "structure_after_r2scan": {"lattice_angstrom": [[11.837, 0.097, -0.508], [0.097, 12.066, 0.337], [-0.508, 0.337, 12.025]], "sites_fractional": [["O", 0.0154, 0.1954, 0.3456], ["O", 0.9304, 0.6261, 0.4397], ["O", 0.4095, 0.9176, 0.4193], ["O", 0.1205, 0.3474, 0.7276], ["O", 0.8261, 0.6748, 0.8119], ["O", 0.8788, 0.1002, 0.9117], ["O", 0.1282, 0.6352, 0.7417], ["O", 0.6571, 0.6848, 0.2999], ["P", 0.2485, 0.9187, 0.0987], ["O", 0.4268, 0.1112, 0.283], ["P", 0.6903, 0.539, 0.5684], ["O", 0.1188, 0.8772, 0.6552], ["O", 0.0868, 0.7692, 0.4341], ["Ta", 0.6335, 0.5777, 0.1826], ["O", 0.7262, 0.4608, 0.2582], ["O", 0.6049, 0.853, 0.3941], ["P", 0.7964, 0.0116, 0.5927], ["O", 0.7322, 0.3325, 0.0021], ["O", 0.6321, 0.2706, 0.2606], ["O", 0.3323, 0.6458, 0.2072], ["P", 0.562, 0.5288, 0.7618], ["P", 0.2074, 0.6166, 0.6429], ["P", 0.1291, 0.5969, 0.8704], ["O", 0.4996, 0.4312, 0.6912], ["O", 0.1163, 0.5846, 0.5456], ["O", 0.4833, 0.3533, 0.9544], ["P", 0.4082, 0.7355, 0.1651], ["O", 0.0686, 0.0765, 0.5606], ["O", 0.5019, 0.2404, 0.7782], ["O", 0.9806, 0.546, 0.1622], ["P", 0.0642, 0.4731, 0.2445], ["O", 0.3378, 0.8194, 0.082], ["O", 0.9533, 0.2864, 0.573], ["O", 0.7886, 0.6394, 0.1438], ["O", 0.6379, 0.5226, 0.0313], ["O", 0.854, 0.026, 0.7167], ["P", 0.857, 0.7149, 0.498], ["O", 0.405, 0.2859, 0.5869], ["O", 0.9275, 0.6852, 0.0092], ["P", 0.3467, 0.2034, 0.2365], ["O", 0.7643, 0.3322, 0.4246], ["O", 0.3694, 0.3206, 0.2685], ["O", 0.8451, 0.2977, 0.2466], ["O", 0.6578, 0.4621, 0.8368], ["P", 0.693, 0.8067, 0.3141], ["P", 0.2184, 0.4093, 0.7717], ["P", 0.5129, 0.3082, 0.663], ["O", 0.0337, 0.3514, 0.1824], ["O", 0.1821, 0.176, 0.9532], ["O", 0.9335, 0.7718, 0.5783], ["Ta", 0.7957, 0.2856, 0.5812], ["O", 0.1378, 0.9055, 0.0427], ["P", 0.9749, 0.2967, 0.2845], ["Ta", 0.0845, 0.2008, 0.6324], ["O", 0.6279, 0.5876, 0.6691], ["O", 0.4494, 0.8115, 0.2602], ["O", 0.8298, 0.5099, 0.9576], ["O", 0.0148, 0.1501, 0.7613], ["O", 0.3213, 0.333, 0.8074], ["O", 0.7728, 0.1353, 0.5452], ["O", 0.0986, 0.587, 0.3364], ["O", 0.7747, 0.4485, 0.6195], ["P", 0.8865, 0.6157, 0.907], ["P", 0.8906, 0.1251, 0.7948], ["O", 0.3389, 0.2143, 0.1035], ["O", 0.8047, 0.7944, 0.4018], ["O", 0.3924, 0.1624, 0.9219], ["O", 0.1687, 0.9658, 0.427], ["O", 0.8221, 0.2289, 0.7362], ["O", 0.2613, 0.1591, 0.6766], ["P", 0.4775, 0.8136, 0.3941], ["O", 0.3498, 0.4969, 0.4144], ["O", 0.1786, 0.6678, 0.9527], ["O", 0.8929, 0.973, 0.5244], ["O", 0.618, 0.2792, 0.6145], ["O", 0.197, 0.279, 0.5185], ["O", 0.7118, 0.8773, 0.2171], ["O", 0.4803, 0.5937, 0.8136], ["Ta", 0.0494, 0.9117, 0.5282], ["O", 0.6975, 0.9418, 0.5926], ["O", 0.3367, 0.1209, 0.4885], ["P", 0.2926, 0.1418, 0.0046], ["O", 0.9636, 0.7505, 0.2087], ["Ta", 0.2893, 0.0213, 0.3617], ["O", 0.0042, 0.5579, 0.8783], ["O", 0.5075, 0.5057, 0.2334], ["O", 0.2313, 0.1611, 0.272], ["O", 0.5106, 0.6937, 0.1118], ["O", 0.7624, 0.6491, 0.5476], ["P", 0.2971, 0.2058, 0.5649], ["P", 0.0628, 0.6485, 0.4324], ["Ta", 0.3533, 0.4852, 0.2745], ["P", 0.7107, 0.4473, 0.9656], ["O", 0.2881, 0.6994, 0.6173], ["P", 0.4314, 0.2781, 0.8775], ["O", 0.6148, 0.5114, 0.4734], ["O", 0.1947, 0.4771, 0.8742], ["O", 0.4598, 0.7098, 0.4552], ["O", 0.2619, 0.9396, 0.2241], ["O", 0.2611, 0.4953, 0.6827], ["P", 0.9126, 0.6661, 0.1408], ["O", 0.3215, 0.0187, 0.044], ["P", 0.7295, 0.3345, 0.297], ["O", 0.0044, 0.4139, 0.3479], ["O", 0.1881, 0.4715, 0.219]]}, "run_times": ["r²SCAN and HSE06 on the channel's crystal in our DFT code (8 atoms): 8 s on 16 vCPUs (Intel Xeon).", "melt, quench and vibrations of the glass with PET-MAD, 6 runs (105 atoms): 1,913 to 1,965 s each on 4 vCPUs (AMD EPYC).", "r²SCAN relaxation of the glass in our DFT code, 6 runs (105 atoms): 298 to 914 s each on 16 vCPUs (AMD EPYC, Intel Xeon).", "levels of the glass in our DFT code, once with HSE06 and twice with dielectric-dependent PBE0, 6 runs (105 atoms): 235 to 437 s each on 16 vCPUs (AMD EPYC, Intel Xeon).", "melt and quench of the insulator on the channel with PET-MAD, 10 runs (285 atoms): 1,349 to 1,845 s each on 16 vCPUs (AMD EPYC).", "r²SCAN relaxation of the stack in our DFT code, 10 runs (381 atoms): 317 to 1,799 s each on 16 vCPUs (Intel Xeon)."]}